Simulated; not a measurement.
{"material": "amorphous SiO₂/largely crystalline HfO₂ with an oxide layer of 50% Ba and 50% Te", "family": "dipole layers between amorphous silica and largely crystalline hafnia", "design": {"dopant": "Te", "codopant": "Ba", "share": 50}, "added_cations_1e14_per_cm2": {"Ba": 3.63, "Te": 3.63}, "method": "Learned potentials made this structure. NEP89 quenched the two films, and PET-MAD relaxed them, and then, with every mass set to 25 u, melted the middle of the stack at 5000 K, held it at 3200 K for 4.5 ps, cooled it to 1400 K in 9 ps and then to 100 K, and relaxed it. r²SCAN at 500 eV (PAW, Γ point, dipole correction) then relaxed it for up to 12 steps, towards 0.12 eV/Å. Atoms tagged 0 stayed where the potentials put them, and those tagged 2 moved as one body. The undoped stacks' and crystalline oxides' values were calculated beforehand in the DFT code, with the same PAW files. A threshold shift is the vacuum step of a blank, which is the same stack with a layer of HfO₂, less this stack's.", "check_against_measurements": "This method missed its check: for six elements, differences between mean shifts were 0.32 V off, where 0.25 was allowed and predicting no change gives 0.44. That supports a large change's direction, and not its size. The other quantities are unchecked. No measured shift was compared for Ba. No measured shift was compared for Te.", "limits": "There is no silicon channel, gate metal or fixed charge, and the layer was put at the interface by hand. The potentials have no explicit long-range electrostatics. PET-MAD's energies favour large dipoles more than r²SCAN's do, so it probably exaggerates differences between layers. The slab's free faces can set its gap. The melt's height is fixed by an assumed volume for each oxide, which the added thickness mostly repeats.", "note": "This is one small glass. Its step scatters from glass to glass by 0.6 to 1.2 V, depending on the layer, so only the mean of many is a prediction. A state's shares are as the DFT code divides it among the atoms, and another division would give other shares.", "zero_of_the_shifts": "The blank only adds HfO₂ to HfO₂, which should shift nothing, yet its vacuum step lies 0.26 ± 0.05 V from that of the stack with no layer, for an unknown cause. So the zero of these shifts is unsure by about that much, and those from the blank were mostly more negative than the measured ones.", "threshold_shift_of_all_cells_V": {"mean": -1.042, "standard_error": 0.08, "cells": 127, "mean_from_the_stack_with_no_layer": -0.766}, "r2SCAN": {"vacuum_step_hafnia_less_silica_eV": -0.587, "slab_gap_eV": 3.627, "highest_filled_state_shares": {"O": 0.77, "Si": 0.0, "Hf": 0.05, "Te": 0.18, "Ba": 0.0}, "lowest_empty_state_shares": {"O": 0.45, "Si": 0.03, "Hf": 0.01, "Te": 0.45, "Ba": 0.06}, "threshold_shift_V": -0.913, "largest_force_left_eV_per_angstrom": 0.079, "dopants": {"Ba": {"effective_coordination_number": 5.29, "oxygen_bond_angstrom": 2.715, "share_of_its_oxygens_on_Si": 0.32, "share_of_its_oxygens_on_Hf": 0.58}, "Te": {"effective_coordination_number": 3.73, "oxygen_bond_angstrom": 1.965, "share_of_its_oxygens_on_Si": 0.06, "share_of_its_oxygens_on_Hf": 0.75}}, "Si_O_Si_bridges": 46, "oxygens_on_one_Si": 4, "O_O_bonds": 0}, "structure_from_the_learned_potentials": {"cell_angstrom": [10.5, 10.5, 30.0], "elements": "O Si O O O O Si O O O Si O O O Si O O Si O Si O Si O O O Si O Si Si O Si Si O O O O Si O O O O O Si O O O O O Si Si Si Si O O O O O O O O Si O O Si Si Si O O Si O Si O O Hf O Hf Hf Hf Hf O Hf O Hf Hf O O Hf O Hf O Hf O Hf O O Hf O O O Hf O Hf O O O O O O O O O O Hf O O O O O O O O O O O Hf Hf Hf O Hf O O Hf O O O O Hf O Hf O Hf O O O Te O Te O O Te O O O Ba Te Ba O O O Ba O Ba O O", "tags": "01010000100110100100010101110100001000111101111011010101101111101001001111221122122112121211222211111221222112212122211112221221111212111222212111111111111111111111", "positions_angstrom": [[2.121, 7.28, 5.294], [6.363, 9.469, 9.793], [10.264, 1.556, 8.028], [3.189, 4.699, 13.376], [2.691, 8.242, 7.783], [8.355, 8.876, 6.848], [4.831, 10.38, 6.177], [0.05, 10.174, 6.068], [6.108, 1.509, 12.113], [6.27, 8.581, 8.416], [0.687, 0.964, 6.805], [2.271, 9.234, 11.207], [1.447, 2.402, 9.942], [10.127, 7.461, 5.665], [1.298, 7.957, 11.335], [0.096, 8.623, 8.08], [5.405, 4.219, 6.443], [5.29, 4.927, 10.175], [1.073, 3.748, 7.633], [0.381, 2.865, 8.788], [3.674, 9.359, 5.599], [9.079, 3.437, 11.026], [3.021, 3.514, 5.77], [6.625, 5.39, 13.692], [0.8, 4.905, 5.31], [3.028, 3.119, 13.799], [0.612, 2.228, 17.251], [5.106, 0.982, 13.254], [0.868, 6.426, 5.877], [2.223, 2.338, 12.576], [1.425, 3.586, 6.058], [3.498, 0.993, 8.4], [4.831, 1.484, 5.703], [4.603, 10.494, 7.77], [6.365, 0.621, 9.664], [6.742, 6.724, 6.686], [9.913, 8.779, 6.618], [4.023, 2.496, 8.002], [3.458, 0.689, 9.976], [1.439, 4.558, 11.442], [7.967, 2.383, 10.608], [8.585, 4.668, 11.906], [6.857, 8.356, 6.93], [3.865, 5.331, 10.881], [2.05, 6.893, 12.343], [9.804, 3.78, 9.599], [8.41, 9.729, 13.064], [1.055, 6.288, 7.496], [2.691, 5.423, 11.99], [7.374, 5.702, 12.342], [1.317, 7.613, 8.386], [8.638, 8.589, 11.882], [0.813, 2.128, 5.655], [7.743, 9.05, 10.592], [2.126, 0.716, 7.547], [3.939, 0.12, 12.528], [9.622, 8.559, 15.19], [6.137, 9.443, 5.934], [5.549, 3.291, 10.216], [1.339, 7.191, 9.918], [3.683, 10.003, 11.062], [10.219, 2.639, 11.926], [2.245, 7.292, 18.917], [5.452, 5.758, 7.057], [6.429, 1.959, 10.602], [3.242, 7.932, 6.265], [4.287, 6.706, 6.45], [4.986, 9.12, 10.63], [4.372, 2.923, 6.459], [5.309, 5.519, 8.663], [1.251, 2.956, 11.452], [8.089, 7.18, 12.419], [7.832, 1.958, 20.933], [7.944, 5.872, 19.228], [2.611, 3.412, 22.685], [4.362, 4.826, 23.171], [2.35, 3.564, 17.09], [9.486, 3.191, 20.573], [4.361, 10.073, 23.185], [6.116, 5.938, 22.891], [6.183, 8.471, 20.552], [9.61, 3.408, 22.689], [0.861, 4.823, 23.171], [2.52, 8.559, 20.55], [3.65, 8.295, 15.965], [2.611, 0.686, 22.889], [9.688, 8.588, 20.533], [4.36, 8.699, 24.656], [0.994, 0.686, 18.501], [7.857, 3.45, 24.644], [7.859, 0.676, 19.367], [0.796, 4.93, 16.968], [9.612, 2.157, 24.273], [2.61, 8.66, 22.701], [4.358, 3.454, 24.642], [0.862, 10.071, 23.185], [0.811, 7.261, 21.034], [1.624, 10.233, 16.664], [0.692, 2.011, 20.152], [0.842, 5.973, 19.54], [2.159, 2.882, 15.114], [7.863, 4.824, 23.175], [0.861, 6.258, 24.702], [7.941, 9.845, 21.005], [4.362, 1.015, 24.701], [6.108, 3.413, 22.687], [6.109, 8.661, 22.701], [4.413, 4.611, 20.938], [7.867, 4.56, 20.97], [0.862, 1.013, 24.703], [0.864, 3.452, 24.642], [9.705, 10.171, 18.968], [2.612, 7.404, 24.28], [2.308, 4.49, 19.038], [7.867, 6.257, 24.705], [9.611, 0.68, 22.894], [6.113, 0.686, 22.891], [2.612, 10.063, 19.154], [4.376, 7.276, 20.679], [6.232, 9.86, 19.092], [9.761, 7.204, 18.925], [9.613, 5.936, 22.887], [9.609, 8.657, 22.7], [4.361, 6.259, 24.7], [6.108, 3.129, 20.551], [7.86, 10.071, 23.187], [6.112, 2.161, 24.272], [0.867, 4.457, 21.084], [4.467, 0.565, 19.254], [8.849, 2.38, 18.654], [6.133, 4.609, 19.115], [2.612, 2.162, 24.271], [4.396, 9.753, 20.973], [2.61, 5.938, 22.886], [2.876, 2.036, 18.558], [6.18, 1.85, 18.857], [9.538, 3.799, 17.206], [7.862, 1.012, 24.706], [9.613, 7.404, 24.28], [0.862, 8.699, 24.656], [6.113, 7.407, 24.282], [7.919, 7.368, 20.689], [7.857, 8.698, 24.658], [6.141, 7.072, 18.887], [3.402, 10.132, 15.797], [4.107, 4.276, 16.619], [2.427, 3.082, 20.448], [8.187, 0.303, 15.823], [4.488, 1.934, 20.751], [4.577, 5.856, 19.339], [5.757, 0.199, 14.465], [0.858, 9.763, 21.052], [8.846, 3.048, 15.596], [6.353, 2.344, 16.135], [7.906, 9.212, 14.921], [5.601, 6.172, 15.802], [10.274, 8.44, 11.65], [6.43, 5.7, 11.002], [9.711, 4.681, 19.234], [0.999, 7.526, 16.425], [4.498, 0.374, 17.124], [10.361, 1.344, 14.682], [4.461, 2.367, 13.909], [8.076, 5.265, 17.3]]}, "structure_after_r2SCAN": {"cell_angstrom": [10.5, 10.5, 30.0], "elements": "O Si O O O O Si O O O Si O O O Si O O Si O Si O Si O O O Si O Si Si O Si Si O O O O Si O O O O O Si O O O O O Si Si Si Si O O O O O O O O Si O O Si Si Si O O Si O Si O O Hf O Hf Hf Hf Hf O Hf O Hf Hf O O Hf O Hf O Hf O Hf O O Hf O O O Hf O Hf O O O O O O O O O O Hf O O O O O O O O O O O Hf Hf Hf O Hf O O Hf O O O O Hf O Hf O Hf O O O Te O Te O O Te O O O Ba Te Ba O O O Ba O Ba O O", "tags": "01010000100110100100010101110100001000111101111011010101101111101001001111221122122112121211222211111221222112212122211112221221111212111222212111111111111111111111", "positions_angstrom": [[2.121, 7.28, 5.294], [6.431, 9.493, 9.771], [10.264, 1.556, 8.028], [3.252, 4.663, 13.366], [2.691, 8.242, 7.783], [8.355, 8.876, 6.848], [4.831, 10.38, 6.177], [0.05, 10.174, 6.068], [6.124, 1.39, 11.999], [6.27, 8.581, 8.416], [0.687, 0.964, 6.805], [2.341, 9.199, 11.167], [1.478, 2.392, 9.899], [10.127, 7.461, 5.665], [1.358, 7.934, 11.322], [0.096, 8.623, 8.08], [5.405, 4.219, 6.443], [5.365, 4.912, 10.167], [1.073, 3.748, 7.633], [0.381, 2.865, 8.788], [3.674, 9.359, 5.599], [9.153, 3.426, 11.056], [3.021, 3.514, 5.77], [6.697, 5.394, 13.64], [0.8, 4.905, 5.31], [3.151, 3.063, 13.735], [0.827, 2.08, 17.173], [5.185, 0.918, 13.205], [0.868, 6.426, 5.877], [2.369, 2.33, 12.471], [1.425, 3.586, 6.058], [3.498, 0.993, 8.4], [4.831, 1.484, 5.703], [4.603, 10.494, 7.77], [6.469, 0.634, 9.559], [6.742, 6.724, 6.686], [9.913, 8.779, 6.618], [4.023, 2.496, 8.002], [3.494, 0.693, 9.977], [1.525, 4.554, 11.393], [8.039, 2.36, 10.677], [8.688, 4.672, 11.923], [6.857, 8.356, 6.93], [3.966, 5.325, 10.906], [2.12, 6.875, 12.327], [9.82, 3.781, 9.602], [8.475, 9.716, 13.035], [1.055, 6.288, 7.496], [2.767, 5.403, 11.985], [7.459, 5.701, 12.302], [1.317, 7.613, 8.386], [8.706, 8.596, 11.844], [0.813, 2.128, 5.655], [7.821, 9.068, 10.548], [2.126, 0.716, 7.547], [3.956, 0.074, 12.547], [9.74, 8.514, 15.105], [6.137, 9.443, 5.934], [5.634, 3.28, 10.171], [1.36, 7.169, 9.907], [3.736, 10.002, 11.057], [10.321, 2.636, 11.919], [2.509, 7.158, 18.825], [5.452, 5.758, 7.057], [6.505, 1.941, 10.547], [3.242, 7.932, 6.265], [4.287, 6.706, 6.45], [5.07, 9.167, 10.632], [4.372, 2.923, 6.459], [5.309, 5.519, 8.663], [1.339, 2.953, 11.413], [8.155, 7.184, 12.361], [8.099, 1.823, 20.827], [8.219, 5.756, 19.121], [2.894, 3.287, 22.579], [4.644, 4.701, 23.065], [2.56, 3.413, 16.994], [9.726, 3.076, 20.47], [4.644, 9.948, 23.078], [6.398, 5.813, 22.784], [6.458, 8.347, 20.454], [9.892, 3.283, 22.583], [1.144, 4.699, 23.065], [2.8, 8.426, 20.447], [3.815, 8.133, 15.882], [2.893, 0.561, 22.782], [9.955, 8.475, 20.432], [4.642, 8.574, 24.55], [1.259, 0.534, 18.421], [8.14, 3.326, 24.537], [8.118, 0.551, 19.242], [1.034, 4.794, 16.848], [9.894, 2.033, 24.166], [2.893, 8.535, 22.595], [4.64, 3.329, 24.535], [1.145, 9.947, 23.078], [1.077, 7.133, 20.946], [1.818, 10.065, 16.587], [0.938, 1.91, 20.039], [1.102, 5.858, 19.452], [2.276, 2.746, 15.024], [8.146, 4.699, 23.068], [1.143, 6.133, 24.595], [8.212, 9.718, 20.89], [4.644, 0.89, 24.595], [6.391, 3.289, 22.581], [6.391, 8.536, 22.595], [4.734, 4.5, 20.83], [8.135, 4.441, 20.858], [1.144, 0.889, 24.596], [1.146, 3.328, 24.535], [9.963, 10.047, 18.858], [2.894, 7.28, 24.174], [2.544, 4.34, 18.939], [8.149, 6.133, 24.598], [9.894, 0.556, 22.787], [6.396, 0.561, 22.784], [2.886, 9.922, 19.056], [4.653, 7.134, 20.584], [6.5, 9.722, 18.986], [10.04, 7.096, 18.81], [9.895, 5.811, 22.78], [9.892, 8.532, 22.593], [4.644, 6.134, 24.594], [6.378, 2.997, 20.442], [8.142, 9.946, 23.08], [6.394, 2.037, 24.165], [1.137, 4.319, 20.975], [4.737, 0.429, 19.153], [9.082, 2.281, 18.557], [6.413, 4.479, 18.981], [2.895, 2.038, 24.164], [4.67, 9.616, 20.859], [2.892, 5.813, 22.779], [3.106, 1.891, 18.461], [6.445, 1.717, 18.723], [9.77, 3.677, 17.099], [8.144, 0.888, 24.6], [9.895, 7.279, 24.174], [1.144, 8.574, 24.55], [6.396, 7.282, 24.176], [8.201, 7.242, 20.579], [8.139, 8.573, 24.551], [6.411, 6.948, 18.793], [3.58, 9.962, 15.723], [4.309, 4.085, 16.48], [2.643, 2.945, 20.336], [8.293, 0.188, 15.821], [4.791, 1.799, 20.627], [4.861, 5.719, 19.257], [5.895, 0.13, 14.375], [1.132, 9.65, 20.926], [9.055, 2.914, 15.504], [6.531, 2.254, 16.065], [8.016, 9.14, 14.877], [5.761, 6.08, 15.803], [10.345, 8.442, 11.639], [6.547, 5.671, 10.94], [9.981, 4.562, 19.122], [1.095, 7.377, 16.344], [4.707, 0.184, 17.019], [10.542, 1.153, 14.666], [4.594, 2.332, 13.832], [8.362, 5.197, 17.184]]}, "run_times": ["melt and quench of 2 cells with the learned potential PET-MAD, 64 runs (164 atoms): 2,436 to 5,922 s each on 4 vCPUs (AMD EPYC, Intel Xeon).", "r²SCAN relaxation, 127 runs (164 atoms): 134 to 1,048 s each on 16 vCPUs (AMD EPYC, Intel Xeon).", "HSE06 single point, 4 runs (164 atoms): 400 to 877 s each on 16 vCPUs (AMD EPYC, Intel Xeon)."]}